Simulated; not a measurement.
{"formula": "V2Fe5", "space_group": "I4/mmm", "property": "magnetic moments under pressure", "method": {"name": "r²SCAN, from cells of slightly less and more volume with the shape and atoms relaxed, at 0 K", "program": "dft", "known_error": "In our tests of r²SCAN on three strongly magnetic metals, the net moment's fall with pressure was within 12% of the measured one in two of them, but three times too small in YFe₂, and in 29 crystals whose d ln m/d ln V was 1 or more, another meta-GGA found no magnetic order in half, and typically differed by a factor of two in the rest."}, "notes": ["The remaining notes are on the crystal's structure and ground state.", "r²SCAN puts the magnetic metals Cr, Fe and Co too low in energy beside many of their compounds, so one that has been made can seem unstable, most of all where that element is among its competing phases.", "r²SCAN can give a metal moments that are too large, or that the real one lacks, and can choose the wrong order."], "structure": {"cell": {"a": 2.918, "c": 19.906}, "sites": [["V", "4e", 0, 0, 0.2892], ["Fe", "2a", 0, 0, 0], ["Fe", "4e", 0, 0, 0.1416], ["Fe", "4e", 0, 0, 0.4306]], "relaxed_in": "r²SCAN", "starting_structure": "a calculated one from the Alexandria database"}, "values": {"log_moment_slope_with_log_volume": 1.33, "hydrostatic_bulk_modulus_GPa": 155}, "ground_state": {"method": "r²SCAN", "program": "dft", "energy_above_hull_meV_per_atom": 51, "magnetic_order": "antiferromagnetic"}, "notes_on_the_results": {"notes": ["With 2% less and more volume (steps of 0.02 in ln V), and the shape and atoms relaxed, in the same magnetic order, the pressure changes by +3.25 and −2.95 GPa, which is a bulk modulus of 155 GPa. Each 1% of volume changes a by 0.38% and c by 0.25%.", "The integral of the spin density's size, which is 2.38 μB per atom, changes by −2.70% when squeezed and by +2.63% when stretched, so d ln m/d ln V is 1.33."]}, "run_times": {"this_property": ["r²SCAN relaxation in a fixed cell, 5 runs (14 atoms, 576 k-points, spin-polarised): from 20 s (2 steps) to 37 s (3 steps) on 16 vCPUs, summing to 2.6 min."]}}